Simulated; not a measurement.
{"title": "Dissociative adsorption, on bare GaN(10-10): H₂O dissociates at a bond to H", "sort": "dissociative adsorption", "process": "Steps of this sort occur in chemical vapour and atomic layer deposition. These molecules and this surface are one of many combinations that were calculated for comparison, and need not be a working process.", "equation": "H₂O → OH* + H*", "notation": "A star marks what is bound to the surface.", "surface": "bare GaN(10-10)", "molecules": ["H₂O, water"], "series": [{"series": "on several surfaces: H₂O dissociates at a bond to H", "what_changes": "the surface", "here": "bare GaN(10-10)"}, {"series": "on bare GaN(10-10): HY dissociates at a bond to H", "what_changes": "the molecule HY", "here": "H₂O"}], "method": {"slab": "The slab was cut from the bulk crystal, with 4 bilayers and a bare, relaxed back. The lowest 2 are held. The cell has r²SCAN+rVV10's own lattice constants. For this record DFT relaxed all but the 48 held atoms of the slab's 96 (Ga₄₈N₄₈), in a periodic cell of 10.85 by 10.35 Å at 118° (0.99 nm²) that is 25 Å high.", "dft": "Plane-wave PAW DFT in our DFT code, with a cutoff of 540 eV (around which the plane waves fade out), the Γ point alone, Gaussian smearing of 0.01 eV and a dipole correction. Each gas is one molecule in a box, at the same cutoff. Structures were converged on r²SCAN+rVV10's own forces, to 0.03 eV/Å unless a doubt says otherwise, by our optimiser, in which a learned potential only chooses the next point. Each energy is then a single point with a search for lower electronic states, magnetic ones included. The values in HSE06-D3(BJ), rev-vdW-DF2, RPBE and ωB97M-V are such single points on r²SCAN+rVV10's structures, and not those methods' own minima or saddles. RPBE has no dispersion term, so can put a state that dispersion binds, as it does a large adsorbed molecule, far too high.", "search": "Paths were searched with the potential PET-MAD (PET-MAD-S 1.6, learned from r²SCAN without spin), with D3(BJ) added. From 4 choices of reacting atoms it relaxed 160 poses with the bonds half made, tried to climb from 8 of them to saddles, and drove the bonds from 20 other starts, and found 5 paths, repeats included. The choices were of these sorts: with the molecule's H brought to an N atom bonded to three Ga, and its O to a Ga atom bonded to three N, across the bond between those; with the molecule's H brought to an N atom bonded to three Ga, and its O to a Ga atom bonded to three N; with the molecule's H brought to an N atom bonded to four Ga, and its O to a Ga atom bonded to three N, across the bond between those. A second learned potential made 126 further searches for saddles and relaxed 200 poses of the adsorbed gas. One of the lowest paths was then tried in DFT. A lower path, or another reaction altogether, may exist. Any barrier between the gas and the path's start wasn't searched for in DFT.", "zero_point_terms": "They are harmonic, from the vibrations of 11 atoms at and around the reacting bonds, with all the others held. Each is for r²SCAN+rVV10's own states, and needn't suit a method whose value is between others."}, "known_errors": ["This sort of step missed our check against measurements. Against 2 measured activation energies of water's and methanol's sticking on Si(001), with zero-point terms added, r²SCAN+rVV10 was off by 0.45 eV on average (123% of their mean size), and too low in each. On the same structures the error was 0.27 eV (74%) in HSE06-D3(BJ), 0.33 eV (92%) in rev-vdW-DF2, 0.15 eV (40%) in RPBE. An apparent activation energy of sticking is only a rough measure of the saddle's energy from the gas. No precursor was checked.", "In 97 random steps of this kind, searched with one potential, a second search with twice the tries found a path more than 0.1 eV lower, or one with no barrier, in 16, where barriers averaged 0.9 eV. Three slower ones hadn't ended, and neither search can find a mechanism that wasn't among its routes.", "On our structures, mostly of non-metals, VASP's single points repeated 133 of r²SCAN+rVV10's barriers to 0.008 eV on average (1% of their mean size), and 159 reaction energies to 0.012 eV (1%). A finer k-mesh moved such values by under 0.01 eV on average (under 1%), and by 0.17 eV at most.", "Energies are electronic ones, extrapolated to no smearing, with no zero-point, thermal or entropy terms and no spin–orbit coupling. They hold for this slab and coverage, and the slab's size wasn't varied for this case."], "reacting_bonds": {"site_and_mechanism": "with the molecule's H brought to an N atom bonded to three Ga, and its O to a Ga atom bonded to three N", "bonds_to_form": ["H98–N93", "O97–Ga88"], "bonds_to_break": ["H98–O97"]}, "outcome": "No barrier was found along this path. DFT followed it downhill to the reacted state. It starts 0.37 eV below the reactants apart, with the gas's nearest atom 2.7 Å from one of the surface's.", "values": [{"quantity": "barrier from the path's start to its end", "definition": "No saddle was found, in r²SCAN+rVV10. The other methods didn't test that.", "eV": {"r²SCAN+rVV10": 0.0}}, {"quantity": "reaction energy", "definition": "The energy of the path's end less that of the reactants apart. It's negative where the step releases energy. The product is the minimum in which this path ends, and may not be the lowest.", "eV": {"r²SCAN+rVV10": -2.13, "HSE06-D3(BJ)": -2.08, "rev-vdW-DF2": -1.92, "RPBE": -1.54, "ωB97M-V": -2.14}, "agreement": "The slab's 4 methods with dispersion agree on the sign, and span 0.22 eV, or 10% of r²SCAN+rVV10's value. RPBE, without dispersion, has the same sign as r²SCAN+rVV10.", "zero_point_term_to_add_eV": {"r²SCAN+rVV10": 0.1}}, {"quantity": "reaction energy to the lowest product found", "definition": "The same equation's energy, to the lowest product of a separate search over sites and conformers, which a learned potential proposed and DFT relaxed. No path to that product was calculated. This case's series take this value. Its route or site, before it relaxed: with the molecule's H brought to an N atom bonded to three Ga, and its O to a Ga atom bonded to three N, across the bond between those. In it Ga87 is bonded to O97, N83, N81 and N93; N93 is bonded to H98, Ga76, Ga78 and Ga87; O97 is bonded to H99 and Ga87; H98 is bonded to N93.", "eV": {"r²SCAN+rVV10": -2.49, "HSE06-D3(BJ)": -2.46, "rev-vdW-DF2": -2.25, "RPBE": -1.9, "ωB97M-V": -2.5}, "agreement": "The slab's 4 methods with dispersion agree on the sign, and span 0.25 eV, or 10% of r²SCAN+rVV10's value. RPBE, without dispersion, has the same sign as r²SCAN+rVV10."}], "states": {"about": "All of these are r²SCAN+rVV10's, unless a key names another method. An atom's number is its place in the cell, and a bonded neighbour is any atom within about 1.3 times the sum of the covalent radii, which at a saddle can be a mere contact. Energies count from the surface before the step, with any arriving gas far away. Stiff vibrations are the harmonic ones above 1300 cm⁻¹, of the atoms around the reacting bonds alone. A slab's gap and edges are those of the whole thin slab at its k-points, surface states and underside included, so they aren't the material's own. Where a molecule has no bound empty level, its LUMO is a state of its box. The dipole is the whole cell's, and is positive where its positive end is on top.", "in_order": [{"state": "the surface before the step", "is": "a minimum", "bonded_neighbours_Å": {"Ga88": "N94 1.81, N84 1.90, N82 1.90", "N93": "Ga87 1.81, Ga78 1.88, Ga76 1.88"}, "bader_charges_e": {"Ga88": 1.56, "N93": -1.59}, "gap_eV": {"r²SCAN+rVV10": 1.96, "HSE06-D3(BJ)": 2.84}, "band_edges_from_the_vacuum_eV": {"r²SCAN+rVV10": {"highest_filled": -5.85, "lowest_empty": -3.89}, "HSE06-D3(BJ)": {"highest_filled": -6.27, "lowest_empty": -3.43}}, "dipole_e_Å": 0.0}, {"state": "the arriving gas", "is": "a molecule of H₂O", "lengths_Å": {"H98–O97": 0.96}, "stiff_vibrations_per_cm": [1642, 3811, 3913], "bonded_neighbours_Å": {"O97": "H98 0.96, H99 0.96", "H98": "O97 0.96"}, "bader_charges_e": {"O97": -1.13, "H98": 0.57}, "homo_lumo_gap_eV": {"r²SCAN+rVV10": 7.22, "HSE06-D3(BJ)": 7.97}}, {"state": "the path's start", "is": "no minimum, but the point from which DFT's free relaxation began, as the potential's search placed it", "energy_eV": -0.37, "lengths_Å": {"H98–N93": 2.7, "O97–Ga88": 3.43, "H98–O97": 0.96}}, {"state": "the path's end", "is": "a minimum", "energy_eV": -2.13, "lengths_Å": {"H98–N93": 1.03, "O97–Ga88": 1.84, "H98–O97": 2.09}, "stiff_vibrations_per_cm": [3355, 3856], "bonded_neighbours_Å": {"Ga88": "O97 1.84, N94 1.87, N82 1.99, N84 1.99", "N93": "H98 1.03, Ga87 1.88, Ga76 1.97, Ga78 1.97", "O97": "H99 0.96, Ga88 1.84", "H98": "N93 1.03"}, "bader_charges_e": {"Ga88": 1.74, "N93": -1.5, "O97": -1.26, "H98": 0.45, "sum over the atoms from the gas": -0.25}, "gap_eV": {"r²SCAN+rVV10": 1.74, "HSE06-D3(BJ)": 2.62}, "dipole_e_Å": 0.07}]}, "structures": {"about": "Positions in Å of the reacting groups and the atoms that hold them, with the vacuum along +z. The slab is periodic in its plane, so two bonded atoms may be printed a cell apart. The minima and saddles are r²SCAN+rVV10's.", "the path's start": "Ga76 2.80 1.51 14.35; Ga78 5.59 3.02 14.35; N82 1.88 3.22 14.26; N84 4.66 4.72 14.26; Ga87 5.35 0.14 14.87; Ga88 2.88 4.69 14.94; N93 4.49 1.71 15.18; N94 2.02 6.27 15.14; O97 3.72 3.42 18.02; H98 4.15 2.63 17.69; H99 3.87 3.43 18.97", "the path's end": "Ga76 2.73 1.52 14.28; Ga78 5.61 3.09 14.28; N82 1.88 3.24 14.23; N84 4.64 4.74 14.23; Ga87 5.39 0.06 14.87; Ga88 2.91 4.63 15.21; N93 4.50 1.69 15.12; N94 2.02 6.27 15.15; O97 3.36 3.76 16.76; H98 4.32 2.03 16.07; H99 3.16 4.26 17.55"}, "run_times": ["search for the step's paths with the learned potential PET-MAD and D3(BJ) (99 atoms): 1,054 s on 16 vCPUs (AMD EPYC).", "first guesses at the step's saddles with the learned potential PET-MAD and D3(BJ) (99 atoms): 266 s on 16 vCPUs (AMD EPYC).", "searches for saddles and their ends with a learned potential, and not DFT, 3 runs (99 atoms): 2 to 112 s each on one shared H100.", "turning groups about their bonds, with no energies: 2 s on 4 vCPUs (Intel Xeon).", "relaxations with a learned potential, and not DFT, 2 runs (99 atoms): 21 to 36 s each on one shared H100.", "checks of the proposed structures with the learned potential PET-MAD and D3(BJ), 2 runs (99 atoms): 23 to 202 s each on 8 vCPUs (AMD EPYC, Intel Xeon).", "r²SCAN+rVV10 relaxation in our DFT code, with the learned potential PET-MAD choosing the steps, 5 runs (96 to 99 atoms): 26 to 68 s each on 16 vCPUs (AMD EPYC).", "r²SCAN+rVV10 single point in our DFT code, with a search for lower electronic states, 7 runs (96 to 99 atoms): 47 to 97 s each on 16 vCPUs (AMD EPYC, AMD EPYC 9755, Intel Xeon, Intel Xeon 6975P-C, Intel Xeon Platinum 8375C).", "r²SCAN+rVV10 relaxation of a molecule in our DFT code, with the learned potential PET-MAD choosing the steps (3 atoms): 12 s on 8 vCPUs (AMD EPYC).", "r²SCAN+rVV10 single point of a molecule in our DFT code, with a search for lower electronic states (3 atoms): 15 s on 8 vCPUs (AMD EPYC).", "r²SCAN+rVV10 search for saddles and their ends in our DFT code, with the learned potential PET-MAD choosing the steps (99 atoms): 309 s on 16 vCPUs (Intel Xeon).", "search for the lowest product with the learned potential PET-MAD and D3(BJ) (99 atoms): 321 s on 16 vCPUs (AMD EPYC).", "rev-vdW-DF2 single point in our DFT code, with a search for lower electronic states, 3 runs (96 to 99 atoms): 34 to 119 s each on 16 vCPUs (AMD EPYC, Intel Xeon).", "RPBE single point in our DFT code, with a search for lower electronic states, 3 runs (96 to 99 atoms): 25 to 97 s each on 16 vCPUs (AMD EPYC, Intel Xeon).", "HSE06-D3(BJ) single point in our DFT code, with a search for lower electronic states, 2 runs (99 atoms): 15 to 18 s each on one H100.", "ωB97M-V single point in our DFT code, with a search for lower electronic states, 2 runs (99 atoms): 25 to 27 s each on one H100.", "rev-vdW-DF2 single point of a molecule in our DFT code, with a search for lower electronic states (3 atoms): 11 s on 8 vCPUs (AMD EPYC).", "RPBE single point of a molecule in our DFT code, with a search for lower electronic states (3 atoms): 6 s on 8 vCPUs (AMD EPYC).", "HSE06-D3(BJ) single point of a molecule in our DFT code, with a search for lower electronic states (3 atoms): 12 s on 8 vCPUs (AMD EPYC).", "ωB97M-V single point of a molecule in our DFT code, with a search for lower electronic states (3 atoms): 34 s on 8 vCPUs (AMD EPYC).", "HSE06-D3(BJ) single point in our DFT code, with a search for lower electronic states (96 atoms): 10 s on one H200.", "ωB97M-V single point in our DFT code, with a search for lower electronic states (96 atoms): 16 s on one H200.", "r²SCAN+rVV10 force constants by finite differences in our DFT code, 2 runs (96 to 99 atoms): 318 to 550 s each on 16 vCPUs (AMD EPYC, Intel Xeon).", "r²SCAN+rVV10 force constants by finite differences in our DFT code (3 atoms): 35 s on 8 vCPUs (AMD EPYC)."]}